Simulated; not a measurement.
{"formula": "Ca5Ge3O11", "space_group": "P-1", "property": "point defect", "of": {"defect": "Ca on Ge's site", "site": ["Ge", "2i", 0.4542, 0.4263, 0.2675]}, "method": {"name": "DD-RSH-CAM supercell at one k-point, with the atoms held where r²SCAN left them after a search in PBEsol, and corrected for its size", "program": "VASP 6.6.1, with our DFT code for the band gap and the permittivities, and pydefect 0.10.1 for the correction", "known_error": "This sort of defect wasn't checked systematically, but donors' levels deeper than 0.1 eV were 0.4 eV from measured ones on average, and anion vacancies' 0.2 eV."}, "notes": ["This Ca has no valence electron left to give once the defect's charge is −2, so at 0 and +2 the further holes are on the host's atoms. Only the nearest neighbours are listed, so longer bonds may be left out.", "The remaining notes are on the crystal's structure and ground state.", "The gap in r²SCAN is typically 20 to 30% too narrow, by our tests."], "caution": "Some of these results are doubtful; see the notes after them.", "structure": {"cell": {"a": 6.96, "b": 6.981, "c": 11.019, "alpha": 85.45, "beta": 84.47, "gamma": 77.53}, "sites": [["Ca", "2i", 0.0032, 0.0325, 0.2431], ["Ca", "2i", 0.0747, 0.4506, 0.7536], ["Ca", "2i", 0.2887, 0.7009, 0.0044], ["Ca", "2i", 0.318, 0.6743, 0.4931], ["Ca", "2i", 0.4596, 0.0947, 0.7681], ["Ge", "2i", 0.1939, 0.1828, 0.4636], ["Ge", "2i", 0.2059, 0.2142, 0.0159], ["Ge", "2i", 0.4542, 0.4263, 0.2675], ["O", "2i", 0.0107, 0.6859, 0.8946], ["O", "2i", 0.0251, 0.7118, 0.6051], ["O", "2i", 0.1319, 0.1533, 0.8766], ["O", "2i", 0.1645, 0.1579, 0.621], ["O", "2i", 0.248, 0.5779, 0.2117], ["O", "2i", 0.2834, 0.9664, 0.3873], ["O", "2i", 0.2924, 0.9941, 0.1025], ["O", "2i", 0.3658, 0.3414, 0.4237], ["O", "2i", 0.3742, 0.3612, 0.9633], ["O", "2i", 0.3991, 0.7788, 0.7956], ["O", "2i", 0.4085, 0.4274, 0.6696]], "relaxed_in": "r²SCAN", "starting_structure": "a measured one from the Crystallography Open Database"}, "values": {"host_band_gap_eV": 7.15, "stable_charges": [3, 2, 0, -1, -2], "transition_levels": [{"charges": "+3/+2", "above_valence_band_eV": 1.73, "below_conduction_band_eV": 5.42}, {"charges": "+2/0", "above_valence_band_eV": 3.06, "below_conduction_band_eV": 4.09}, {"charges": "0/-1", "above_valence_band_eV": 3.3, "below_conduction_band_eV": 3.85}, {"charges": "-1/-2", "above_valence_band_eV": 3.95, "below_conduction_band_eV": 3.2}]}, "ground_state": {"method": "r²SCAN", "program": "our DFT code", "energy_above_hull_meV_per_atom": 10, "magnetic_order": "none"}, "notes_on_the_results": {"notes": ["Charges from +4 to −2 were calculated, in a supercell of 114 atoms whose images lie 10.9 Å apart. There, at one mean-value k-point, away from Γ, VASP relaxed 24 defect structures with PBEsol, and then, with r²SCAN, the best at each charge that the defect held. A relaxation stops, often at its first step in the second functional, once it is predicted to gain under 4 meV more in the first or 8 meV in the second, and that gain is counted. One that runs out of steps may have up to 50 meV left. The size correction (after Kumagai and Oba) uses a static permittivity of 8.8 to 12.8 by axis. Of three sites it is on the one that is lowest at a charge of −2, by 0.35 and 0.78 eV in PBEsol. Its other charges were started only there, and on another site its levels may differ.", "VASP then ran DD-RSH-CAM on seven of the defect's structures and on the perfect cell, with the atoms held. Those are the states that were stable in r²SCAN or might become so, and the hybrid hasn't tested any other charge. The valence-band top is the perfect cell's highest level, moved by r²SCAN's step from its k-point to the true top, and the gap of 7.1 eV is DD-RSH-CAM's by our DFT code. DD-RSH-CAM's share of exact exchange falls from 100% at short range to 32% at long range, which is the inverse of the crystal's electronic permittivity, and is half way between at 0.3 Å.", "As the Fermi level rises through the gap, the defect's charge goes from +3 to +2, then 0, then −1, then −2. (+3/+2) lies 1.73 eV above the valence-band top and 5.42 eV below the conduction-band bottom. (+2/0) lies 3.06 eV above the valence-band top and 4.09 eV below the conduction-band bottom. It takes more than one electron at once (negative U), and there the charge +1 lies 0.23 eV higher. (0/−1) lies 3.30 eV above the valence-band top and 3.85 eV below the conduction-band bottom. (−1/−2) lies 3.95 eV above the valence-band top and 3.20 eV below the conduction-band bottom.", "Counting from the valence-band top, the study from r²SCAN's energies, in HSE06's gap of 5.2 eV, has (+3/+2) at 0.29 eV; (+2/+1) at 1.38 eV; (+1/−1) unsettled at 1.49 eV; (−1/−2) at 2.78 eV. That puts (+3/+2) 4.90 eV, (+2/+1) 3.81 eV and (−1/−2) 2.41 eV below HSE06's conduction-band bottom. That study's energy at a charge of −1 isn't plain r²SCAN's, whose self-interaction tends to spread a carrier. The trapped hole's energy is taken from its orbital, as calculated in the same structure without that carrier.", "At a charge of −2, it has 6 O at 2.17 to 2.63 Å, where Ge had 4 O at 1.72 to 1.87 Å, and lies 0.6 Å off the site, and 2 O atoms have moved 0.6 to 0.8 Å away from the defect's site. At a charge of −1, with one unpaired electron and 81% of the atoms' spin on one O, it has 6 O at 2.18 to 2.61 Å, where Ge had 4 O at 1.72 to 1.87 Å, and lies 0.6 Å off the site, and 3 O atoms have moved 0.5 to 0.7 Å off their sites. At a charge of 0, it has 6 O at 2.18 to 2.62 Å, where Ge had 4 O at 1.72 to 1.87 Å, and lies 0.6 Å off the site, and one O atom has moved 1.1 Å away from the defect's site, and two O have formed a bond of 1.52 Å. At a charge of +2, it has 5 O at 2.19 to 2.30 Å, where Ge had 4 O at 1.72 to 1.87 Å, and lies 0.9 Å off the site, and 2 O atoms have moved 1.1 to 1.3 Å off their sites, and two O have formed a bond of 1.50 Å. At a charge of +3, with one unpaired electron and 95% of the atoms' spin on two O, it has 5 O at 2.20 to 2.35 Å, where Ge had 4 O at 1.72 to 1.87 Å, and lies 0.9 Å off the site, and 2 O atoms have moved 1.3 Å off their sites, and two O have formed a bond of 1.38 Å.", "At a charge of 0, DD-RSH-CAM leaves a force of 2.9 eV/Å, net of any in the perfect cell, on an atom, so that state might gain up to some tenths of an eV by relaxing. With self-interaction taken out, the study in r²SCAN traps a hole 2.78 eV from the valence-band top, at a charge of −1. Methods can differ by half an eV or more on such a carrier, even on one structure.", "In the study in r²SCAN, the last hole at a charge of +3 is bound hardly more deeply, if at all, than one that traps itself in the perfect crystal, which gains 1.06 eV with its self-interaction avoided. So it may belong or pass to the host, and that charge may not be stable. In our tests on nine oxides of Zn, Cd or main-group metals, DD-RSH-CAM's gap was always wider than the measured one, by 0.7 eV on average. So this gap may be too wide, and levels may lie nearer one edge or both than is given."]}, "run_times": {"this_property": ["Our DFT code, r²SCAN DFPT permittivity and Born charges with their ground state (38 atoms, 18 k-points, further k-points of its own for the field's response): 39 s on 16 vCPUs (AMD EPYC).", "Our DFT code, RPA@r²SCAN dielectric matrix at one q-point with its ground state (38 atoms, 2 k-points, 2,167 empty bands, 100 eV screening cutoff): 2.4 min on 16 vCPUs (AMD EPYC).", "Our DFT code, DD-RSH-CAM single point (38 atoms, 12 k-points): 4.5 min on 16 vCPUs (AMD EPYC).", "Our DFT code, DD-RSH-CAM's screened stand-in single point with band energies (38 atoms, 12 k-points, bands at 2 k-points): 5.6 min on 16 vCPUs (AMD EPYC).", "Our DFT code, r²SCAN single point (38 atoms, 18 k-points): 9 s on 16 vCPUs (AMD EPYC).", "Our DFT code, HSE06 single point with band energies (38 atoms, 12 k-points, bands at 2 k-points): 4.3 min on 16 vCPUs (AMD EPYC).", "Our DFT code, r²SCAN single point with band energies (38 atoms, 48 k-points, bands at 4 k-points): 20 s on 16 vCPUs (AMD EPYC).", "Our DFT code, r²SCAN DFPT Γ-point phonons, permittivity and Born charges with their ground state (38 atoms, 18 k-points, further k-points of its own for the field's response): 2.5 min on 16 vCPUs (AMD EPYC).", "pydefect, finite-size charge corrections, 44 runs: 2 to 10 s each on 4 vCPUs, summing to 2.6 min.", "Its runs, timed or not, include those on the perfect crystal, and the semilocal search for the defect's structures."]}}